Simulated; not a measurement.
{"formula": "Cs4USe4", "space_group": "I-42m", "property": "electric field gradients and quadrupole couplings", "method": {"name": "r²SCAN+rVV10", "program": "dft", "known_error": "In our tests on 74 crystals, none a known magnet or with a U, 83 quadrupole couplings lay typically 10% from the measured ones, but small ones can be far off, and in four salts with nearly degenerate d orbitals Fe's Mössbauer splittings were mostly 1.6 to 3 times too large."}, "notes": ["The gradients are for atoms at rest. Vzz is the tensor's principal value of largest size. A coupling is the size of eQVzz/h, for the isotope's tabulated quadrupole moment Q (Stone, IAEA, INDC(NDS)-0833, 2021).", "Spin–orbit coupling is left out, which can move the gradients at and beside U. In our tests it moved some heavy elements' by next to nothing, and Bi's in Bi₂Se₃ by over half.", "The remaining notes are on the crystal's structure and ground state.", "A partly filled 5f shell has several states in r²SCAN, and a calculation can end in one that is up to 0.1 eV per atom above the lowest, with another gap and another ranking of the magnetic orders.", "The ground state's moments on uranium are the spins alone, without the orbital moments that spin–orbit coupling brings. The real moments on uranium, and their order, may be quite different, or they may vanish.", "r²SCAN puts the filled 5f levels of uranium too high and the empty ones too low, so the real gap may be much wider than r²SCAN's.", "With spin–orbit coupling a gap in r²SCAN+rVV10 is usually too narrow, so it needn't be nearer the real one than the gap without.", "r²SCAN+rVV10 can choose the wrong magnetic order, or give one to a crystal that really has none."], "caution": "The crystal's structure or ground state is in some doubt; see the notes after the results.", "structure": {"cell": {"a": 7.346, "c": 14.594}, "sites": [["Cs", "8i", 0.1949, 0.1949, 0.3563], ["U", "2a", 0, 0, 0], ["Se", "8i", 0.2077, 0.2077, 0.1098]], "relaxed_in": "r²SCAN+rVV10", "starting_structure": "a calculated one from the Alexandria database"}, "values": {"sites": {"Cs": {"Vzz_1e21_V_per_m2": 6.52, "asymmetry": 0.31, "isotope": "133Cs", "quadrupole_coupling_size_MHz": 0.54, "highest_NQR_line_MHz": 0.115}, "U": {"Vzz_1e21_V_per_m2": null}, "Se": {"Vzz_1e21_V_per_m2": -6.16, "asymmetry": 0.51}}}, "ground_state": {"method": "r²SCAN+rVV10", "program": "dft", "energy_above_hull_meV_per_atom": 72, "magnetic_order": "ferromagnetic", "kind_of_order_is_decided_in_this_method": false}, "notes_on_the_results": {"notes": ["In 10²¹ V/m², Vzz comes out as −7.88 (asymmetry 0.18) at U. That isn't given as a value, since the f shell may be partly filled, and this calculation can't be relied on for which of its orbitals are filled.", "The gradients are those of the magnetic state, whose order, uneven filling of the orbitals or slight distortion can give a site a gradient or an asymmetry that the structure's symmetry forbids. Where it makes a site's atoms differ, the largest is given. Vzz runs from +5.68 to +6.52 at Cs and from −6.16 to −5.58 at Se. An NQR line leaves out the hyperfine field of that order, which would split it.", "The remaining notes are on the crystal's structure and ground state.", "The magnetic order is undecided, since the lowest states are too close to rank with confidence."]}, "run_times": {"this_property": ["r²SCAN+rVV10 single point with electric field gradients (9 atoms, 5×5×5 k-mesh, spin-polarised): 24 s on 16 vCPUs (AMD EPYC)."]}}